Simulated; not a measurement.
{"formula": "As2S3", "space_group": "Pnma", "property": "effective masses", "method": {"name": "r²SCAN+rVV10 without spin–orbit coupling or phonons, as the bare bands' conductivity masses, averaged over each edge's carriers at 300 K", "program": "The DFT code and BoltzTraP2 26.3.1", "known_error": "In our tests against HSE06 with spin–orbit coupling, r²SCAN's mean masses were 8% off for the electrons of 12 semiconductors and 13% off for the holes of nine, which were mostly too light."}, "notes": ["A carrier's mass is the harmonic mean over directions.", "The distance to the next band is the least at one k-point, among the states within 0.1 eV of the edge.", "Coordinates of k are in the reciprocal axes of the conventional cell.", "The remaining notes are on the crystal's structure and ground state.", "The gap in r²SCAN+rVV10 is typically 20 to 30% too narrow, by our tests."], "caution": "The crystal's structure or ground state is in some doubt; see the notes after the results.", "structure": {"cell": {"a": 11.213, "b": 3.536, "c": 11.1}, "sites": [["As", "4c", 0.0513, 0.25, 0.1741], ["As", "4c", 0.369, 0.25, 0.9596], ["S", "4c", 0.054, 0.25, 0.6182], ["S", "4c", 0.2023, 0.25, 0.3127], ["S", "4c", 0.3685, 0.25, 0.5617]], "relaxed_in": "r²SCAN+rVV10", "starting_structure": "a calculated one from the Open Quantum Materials Database"}, "values": {"electron_mass_mₑ": 0.37, "electron_masses_by_direction_mₑ": {"along b": 0.14, "along c": 0.89, "along a": 7.9}, "electron_density_of_states_mass_mₑ": 1.6, "effective_density_of_conduction_states_at_300_K_per_cm3": 5.2e+19, "conduction_bottom_at": "zone-boundary point k = (0.5, 0, 0.5)", "distance_to_the_next_conduction_band_eV": 0.0, "hole_mass_mₑ": 1.8, "hole_masses_by_direction_mₑ": {"along b": 0.71, "along c": 6.1, "along a": 8.5}, "hole_density_of_states_mass_mₑ": 5.9, "effective_density_of_valence_states_at_300_K_per_cm3": 3.6e+20, "valence_top_at": "near k = (0.37, 0.1, 0.01)", "distance_to_the_next_valence_band_eV": 0.0}, "ground_state": {"method": "r²SCAN+rVV10", "program": "dft", "energy_above_hull_meV_per_atom": 46, "magnetic_order": "none"}, "notes_on_the_results": {"notes": ["Two bands meet at the conduction bottom.", "The remaining notes are on the crystal's structure and ground state.", "The crystal lies 46 meV per atom above another structure of this formula, a measured one (COD 9008211) in space group P2_1/c, whose strongest bonds, judged by their lengths, form layers."]}, "run_times": {"this_property": ["r²SCAN+rVV10 single point with band energies, 6 runs (20 atoms, 24 k-points): from 9 s (bands at 32 k-points) to 50 s (bands at 320 k-points) on 16 vCPUs (AMD EPYC), summing to 3.2 min.", "r²SCAN+rVV10 single point with band energies (20 atoms, 24 k-points, bands at 2 k-points): 14 s on 4 vCPUs (AMD EPYC).", "BoltzTraP2, band interpolation and Boltzmann transport (20 atoms, 9 bands, 635 irreducible k-points): 15 s on 4 vCPUs (AMD EPYC).", "Together these used 53 vCPU-minutes."]}}